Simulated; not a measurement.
{"formula": "Cu3In2GaSe6", "space_group": "C2", "property": "doping limits", "method": {"name": "r²SCAN supercells of the charged native defects, at one k-point, corrected for their size, and set against HSE06's band edges", "program": "VASP 6.6.1, with our DFT code for the band edges and the permittivity, and pydefect 0.10.1 for the correction", "known_error": "Where two crystals' limits differed by 0.75 eV or more, the one with the lower value had reached the higher measured carrier density in 26 of 26 p-type pairs, mostly against three oxides, and 36 of 47 n-type ones, and in wide gaps the limits can be too hopeful by 0.7 eV or more."}, "notes": ["A limit is the Fermi level at which the first of these native defects costs nothing, and says nothing of whether a dopant dissolves or is shallow.", "The remaining notes are on the crystal's structure and ground state.", "r²SCAN puts Cu's and Ag's filled d levels too high, so such a compound's gap is typically 0.6 to 1.1 eV too narrow, and can close."], "structure": {"cell": {"a": 8.107, "b": 11.491, "c": 12.828, "beta": 108.41}, "sites": [["Cu", "2a", 0, 0, 0], ["Cu", "2b", 0, 0.2508, 0.5], ["Cu", "4c", 0.1661, 0.502, 0.3288], ["Cu", "4c", 0.1717, 0.7517, 0.8412], ["In", "2a", 0, 0.501, 0], ["In", "2b", 0, 0.7516, 0.5], ["In", "4c", 0.1656, 1.0014, 0.3295], ["Ga", "4c", 0.1659, 0.2509, 0.8318], ["Se", "4c", 0.0745, 0.6287, 0.6802], ["Se", "4c", 0.0765, 0.8686, 0.1552], ["Se", "4c", 0.089, 0.3692, 0.1752], ["Se", "4c", 0.0968, 0.1321, 0.6652], ["Se", "4c", 0.2306, 0.3798, 0.4897], ["Se", "4c", 0.2326, 0.1303, -0.0034]], "relaxed_in": "r²SCAN", "starting_structure": "a calculated one from the Materials Project"}, "values": {"host_band_gap_eV": 0.95, "p_type_limit_above_valence_band_eV": -0.18, "n_type_limit_below_conduction_band_eV": 0.0, "growth_for_these_limits": "the best for each doping"}, "ground_state": {"method": "r²SCAN", "program": "our DFT code", "energy_above_hull_meV_per_atom": 4, "magnetic_order": "none"}, "notes_on_the_results": {"notes": ["The limits are from vacancies of Cu, In, Ga and Se; interstitial Cu, In, Ga and Se; the antisites Se on Cu, Se on Ga, Se on In, Cu on Se, Ga on Se, Ga on Cu, In on Se, In on Cu, Cu on Ga, Cu on In, Ga on In and In on Ga. Of the sites of Cu and Se, only three each were calculated. Net charges are in brackets, with any spin. With its electrons paired, each is taken at its usual charges, or, if it has none, at growing charges of both signs, up to one that is too great for it, and beyond 4 only as far as its ions' full charges lead. Unpaired electrons are tried where one of those states has a level for them. A listed state needn't be the defect's stable one anywhere in the gap, and at a high charge may include carriers that the host traps beside it. The supercell has 72 atoms, and its images lie 11.5 Å apart. There, at one mean-value k-point, away from Γ, VASP relaxed 155 defect structures with PBEsol, and then, with r²SCAN, each defect's best at each charge that it held. A relaxation stops, often at its first step in the second functional, once it is predicted to gain under 4 meV more in the first or 8 meV in the second, and that gain is counted. One that runs out of steps may have up to 50 meV left. The size correction (after Kumagai and Oba) uses a static permittivity of 11.7 to 12.3 by axis, from our DFT code's perturbation theory with r²SCAN. That functional gives this crystal a direct gap of only 0.20 eV, so the permittivity is a rough one, from a coarse k-mesh that avoids the points of high symmetry.", "Aligned by the mean electrostatic potential, HSE06's valence-band top lies 0.58 eV below r²SCAN's, and its conduction-band bottom 0.17 eV above r²SCAN's, whose gap is 0.20 eV with the supercell's settings. The chemical potentials are bounded by the crystal's competing phases, calculated in our DFT code with r²SCAN at 0 K. Any lower form of its own formula is ignored. These energies put the crystal 4 meV per atom above its competing phases of other formulas, which is within the functional's error, so it is taken as level with them, which narrows the chemical potentials' range or fixes them.", "p-type limit: −0.18 eV, counted from the valence-band top into the gap, and so inside the band. Only with the Fermi level there would In on Cu (2+) cost nothing. By HSE06's edges that is too near the edge to tell whether p-type doping is hindered. This is with chemical potentials, counted from the elements at 0 K, of −0.48 eV for Cu, −1.76 eV for In, −1.82 eV for Ga and 0.00 eV for Se, in equilibrium with elemental Se, solid CuGaSe₂ from the Materials Project, solid CuInSe₂ from the Materials Project and solid Cu₂GaSe₃ from OQMD. The limit depends on how stable solid Cu₂GaSe₃ really is, for which only a predicted structure was used.", "In that growth, with the Fermi level at the valence-band top, the formation energies, in the order in which the donors would pin it, are 0.35 eV for In on Cu (2+), 0.39 eV for Ga on Cu (2+), 0.98 eV for Se on In (+), 0.99 eV for Se on Ga (+), 1.07 eV for interstitial Cu (+), 2.33 eV for the Se vacancy (2+), 4.14 eV for interstitial Ga (3+), 1.40 eV for Se on Cu (+), 4.29 eV for interstitial In (3+), 1.48 eV for In on Cu (+, spin 1/2), 3.96 eV for interstitial In (2+, spin 1/2), 2.74 eV for Cu on Se (+), 3.32 eV for interstitial Ga (+), 3.52 eV for the Se vacancy (+, spin 1/2), 3.81 eV for interstitial In (+), 3.83 eV for Ga on Se (+) and 4.68 eV for In on Se (+). Where a defect costs more at a greater charge, by these energies it never takes that charge with the Fermi level in the gap. In on Cu (2+) has 4 Se at 2.62 Å, where Cu had 4 Se at 2.43 Å.", "n-type limit: 0.00 eV, counted from the conduction-band bottom into the gap. With the Fermi level there, the Cu vacancy (−), Cu on Ga (2−) and Cu on In (2−) cost nothing. By HSE06's edges that is too near the edge to tell whether n-type doping is hindered. This is with chemical potentials, counted from the elements at 0 K, of 0.00 eV for Cu, −1.18 eV for In, −1.24 eV for Ga and −0.53 eV for Se, in equilibrium with elemental Cu, solid CuGaSe₂ from the Materials Project and solid CuInSe₂ from the Materials Project.", "In that growth, with the Fermi level at the conduction-band bottom, the formation energies, in the order in which the acceptors would pin it, are 0.00 eV for the Cu vacancy (−), 0.00 eV for Cu on Ga (2−), 0.00 eV for Cu on In (2−), 1.21 eV for the In vacancy (3−), 1.22 eV for the Ga vacancy (3−), 0.47 eV for Cu on Ga (−, spin 1/2), 0.51 eV for Cu on In (−, spin 1/2), 1.57 eV for the Ga vacancy (2−, spin 1/2), 1.57 eV for the In vacancy (2−, spin 1/2), 2.57 eV for the Se vacancy (2−), 4.38 eV for Cu on Se (3−), 3.66 eV for interstitial Se (2−), 5.49 eV for Ga on Se (3−), 5.99 eV for In on Se (3−), 2.08 eV for the Se vacancy (−, spin 1/2), 4.19 eV for Ga on Se (2−, spin 1/2), 4.60 eV for In on Se (2−, spin 1/2), 2.80 eV for Cu on Se (−), 3.01 eV for interstitial Se (−, spin 1/2), 3.26 eV for Ga on Se (−) and 3.39 eV for In on Se (−). Where a defect costs more at a greater charge, by these energies it never takes that charge with the Fermi level in the gap. Around the Cu vacancy (−), its 4 nearest Se (at first 2.42 Å away) move about 0.1 Å inwards.", "Interstitial Ga (2+), Se on Cu (3+), Se on Cu (2+), Se on Ga (3+), Se on Ga (2+), Se on In (3+), Se on In (2+), Cu on Se (3+), Cu on Se (2+), Ga on Se (3+), Ga on Se (2+), In on Se (3+), In on Se (5+), In on Se (2+) and In on Se (4+) are left out, since each doesn't hold that charge here, and takes electrons from the valence band or from distant atoms. Cu on Se (2−), Ga on In (2−), Ga on In (−), In on Ga (2−) and In on Ga (−) are left out, since each doesn't hold that charge here, and gives electrons to the conduction band or to distant atoms. Whether a defect holds a charge was tested only in PBEsol or r²SCAN, so a state that is left out might be held with the Fermi level between r²SCAN's band edge and HSE06's. Both limits lie beyond r²SCAN's own band edges, so such a state could pin the Fermi level sooner. A hole or an electron in a wide orbital that is made of a band's own states is taken to move with that band's edge from r²SCAN to HSE06. The formation energies above include that change, which is 0.17 eV for the Se vacancy (+, spin 1/2), 1.16 eV for interstitial Ga (3+), 1.16 eV for interstitial In (3+), 0.58 eV for interstitial In (2+, spin 1/2), 1.16 eV for In on Se (+), 0.58 eV for the Ga vacancy (2−, spin 1/2), 0.58 eV for the In vacancy (2−, spin 1/2), 0.58 eV for Cu on Ga (−, spin 1/2), 0.58 eV for Cu on In (−, spin 1/2), 0.34 eV for Ga on Se (3−), 0.17 eV for Ga on Se (2−, spin 1/2), 0.34 eV for In on Se (3−) and 0.17 eV for In on Se (2−, spin 1/2)."]}, "run_times": {"this_property": ["Our DFT code, r²SCAN single point (24 atoms, 18 k-points): 31 s on 4 vCPUs (AMD EPYC).", "Our DFT code, HSE06 single point, 2 runs (24 atoms, 30 k-points): 5.0 to 5.2 min each on 32 vCPUs (AMD EPYC).", "Our DFT code, HSE06 single point with band energies (24 atoms, 30 k-points, bands at 5 k-points): 8.4 min on 32 vCPUs (AMD EPYC).", "Our DFT code, r²SCAN single point with band energies (24 atoms, 45 k-points, bands at 4 k-points): 22 s on 16 vCPUs (AMD EPYC).", "Our DFT code, r²SCAN DFPT permittivity and Born charges with their ground state (24 atoms, 18 k-points): 20 min on 16 vCPUs (AMD EPYC).", "Our DFT code, r²SCAN DFPT Γ-point phonons with their ground state (24 atoms, 18 k-points): 3.8 min on 16 vCPUs (AMD EPYC).", "pydefect, finite-size charge corrections, 194 runs: 2 to 4 s each on 4 vCPUs (AMD EPYC), summing to 9.9 min.", "Its runs, timed or not, include those on the perfect crystal, and any on an element, but not those behind its hull of competing phases."]}}